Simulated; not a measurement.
{"material": "amorphous B₂Ca₂O₅ on 4H-SiC", "family": "amorphous insulators on GaN and silicon carbide", "design": {"channel": "4H-SiC", "host": "B", "guest": "Ca", "share": 0.5, "nitrogen": 0}, "what": "one cell of amorphous B₂Ca₂O₅", "formula": "Ca28B28O70", "method": "Quenched from the melt with the learned potential PET-MAD, which also gave the vibrations, and relaxed with its cell in r²SCAN (our DFT code). The gap with vibrations is from one snapshot, so its difference from the gap at rest is noisy. A gap is at Γ. It passes over one filled level for every 20 anions, and up to as many empty ones that are spread over fewer than ten atoms. The optical permittivity is from r²SCAN in VASP.", "check_against_measurements": {"summary": "Barriers for holes were compared with 18 photoemission values from three groups, mostly of simple oxides on GaN. A change of insulator within one group's values was 0.63 eV off, against 1.03 eV for predicting no change, but among the metal oxides alone it was hardly better than predicting no change. Barriers for electrons failed the same check (1.6 eV off, no better than no change), and oxynitrides, the interface's own dipole and the other properties are unchecked.", "properties": {"barrier for holes": {"bar": "missed, with an error in a change of 0.63 eV, where 0.5 was allowed and predicting no change gives 1.03", "least_change_taken_as_resolved": "0.65 eV"}}, "failed": {"barrier for electrons": "an error in a change of 1.63 eV, against a bar of 0.50 and 1.60 for predicting no change"}}, "known_limit": "Against 12 measured cases on GaN and SiC, ten of this method's conduction edges were within about 0.8 eV, as often high as low. MgO's was about 3 eV too low, and that of an oxide of Al and Ti 1.5 eV too high. So a change in the barrier for electrons between insulators was no better than predicting none.", "caveats": ["By our own rule, a cell is partly crystallised if its cations' strongest Bragg peak is over half a perfect crystal's. Glassy ones have 0.15 to 0.4 of it, and some lie between.", "The hybrid's gaps of these glasses can miss those of real films by about 2 eV either way. Silica's is 9.9 eV against a measured 8.9 (Afanas'ev and Stesmans, 2000), and MgO's barriers on GaN are 2.3 eV for holes and 0.1 for electrons, against a measured 1.2 and 2.8 (Supardan and colleagues, 2019)."], "quench_ps": 14.7, "partly_crystallised": false, "density_g_cm3": 2.37, "optical_permittivity_zz": 2.473, "gap_ev": {"r2scan": 4.176, "hse06": 5.255, "dielectric_dependent_pbe0": 7.418, "dielectric_dependent_pbe0_with_vibrations": 7.194}, "cations": {"B": {"anions_around": 3.0, "median_bond_angstrom": 1.375}, "Ca": {"anions_around": 6.107, "median_bond_angstrom": 2.383}}, "largest_force_left_ev_angstrom": 0.022, "structure_from_learned_potential": {"lattice_angstrom": [[12.21, 0.0, 0.0], [0.0, 12.21, 0.0], [0.0, 0.0, 12.21]], "sites_fractional": [["B", 0.1833, 0.7623, 0.9715], ["Ca", 0.1034, 0.8376, 0.6842], ["Ca", 0.057, 0.4385, 0.9052], ["O", 0.809, 0.2849, 0.7895], ["O", 0.5511, 0.7959, 0.31], ["O", 0.9946, 0.2032, 0.3343], ["B", 0.1183, 0.938, 0.8795], ["O", 0.7805, 0.9946, 0.7872], ["O", 0.7359, 0.488, 0.9508], ["O", 0.6401, 0.8592, 0.5668], ["Ca", 0.6797, 0.9869, 0.0939], ["Ca", 0.5383, 0.4828, 0.0226], ["O", 0.5454, 0.3979, 0.3706], ["O", 0.6125, 0.4921, 0.199], ["B", 0.0556, 0.5605, 0.6975], ["Ca", 0.6843, 0.1468, 0.7434], ["B", 0.9712, 0.6314, 0.3097], ["O", 0.2843, 0.2147, 0.7634], ["Ca", 0.3053, 0.0907, 0.4129], ["O", 0.8767, 0.0957, 0.5201], ["Ca", 0.2395, 0.3459, 0.6179], ["Ca", 0.6031, 0.9593, 0.4058], ["O", 0.3837, 0.0526, 0.7195], ["B", 0.5259, 0.7122, 0.3776], ["O", 0.4655, 0.6387, 0.9425], ["O", 0.4331, 0.7198, 0.4484], ["O", 0.8717, 0.9244, 0.9474], ["O", 0.3594, 0.1537, 0.0004], ["Ca", 0.9246, 0.7489, 0.0973], ["O", 0.2534, 0.8363, 0.2406], ["O", 0.5401, 0.0183, 0.222], ["B", 0.9597, 0.9525, 0.0139], ["O", 0.9799, 0.5284, 0.7744], ["Ca", 0.5778, 0.7645, 0.8788], ["O", 0.5934, 0.2916, 0.6695], ["Ca", 0.2913, 0.2667, 0.1653], ["O", 0.9258, 0.8693, 0.763], ["O", 0.1488, 0.9995, 0.7965], ["O", 0.0432, 0.6655, 0.653], ["O", 0.3184, 0.5646, 0.4887], ["O", 0.1875, 0.2267, 0.3544], ["B", 0.2608, 0.8184, 0.3466], ["Ca", 0.4989, 0.527, 0.5269], ["O", 0.0586, 0.9852, 0.9665], ["Ca", 0.7029, 0.6565, 0.2518], ["Ca", 0.1283, 0.5797, 0.4899], ["B", 0.381, 0.6772, 0.0044], ["B", 0.3149, 0.8831, 0.5307], ["O", 0.4993, 0.1125, 0.388], ["B", 0.8354, 0.5293, 0.9849], ["B", 0.2861, 0.0844, 0.0475], ["Ca", 0.9297, 0.0267, 0.358], ["O", 0.1166, 0.0495, 0.3219], ["O", 0.7636, 0.9708, 0.2903], ["Ca", 0.9531, 0.2745, 0.5112], ["Ca", 0.5773, 0.2492, 0.4879], ["O", 0.2845, 0.8999, 0.4202], ["O", 0.7139, 0.6863, 0.7682], ["B", 0.2517, 0.4275, 0.0156], ["O", 0.3584, 0.4185, 0.0526], ["O", 0.2823, 0.7119, 0.9509], ["B", 0.3357, 0.6619, 0.4451], ["B", 0.8606, 0.9328, 0.829], ["O", 0.5913, 0.3137, 0.9728], ["O", 0.6446, 0.5523, 0.6416], ["O", 0.9763, 0.2676, 0.8877], ["B", 0.8976, 0.7831, 0.4194], ["B", 0.4756, 0.0913, 0.2773], ["O", 0.0742, 0.595, 0.2929], ["B", 0.6429, 0.6497, 0.691], ["B", 0.7755, 0.1477, 0.5151], ["O", 0.1374, 0.494, 0.6616], ["O", 0.8922, 0.6149, 0.2333], ["O", 0.1794, 0.3932, 0.2641], ["Ca", 0.6788, 0.426, 0.775], ["Ca", 0.2249, 0.6449, 0.1825], ["O", 0.9303, 0.867, 0.48], ["Ca", 0.8055, 0.3042, 0.9791], ["O", 0.2616, 0.8242, 0.6012], ["B", 0.5776, 0.4525, 0.2892], ["B", 0.0956, 0.1587, 0.3324], ["O", 0.2768, 0.1518, 0.581], ["Ca", 0.8087, 0.9399, 0.6081], ["Ca", 0.8923, 0.6843, 0.7921], ["O", 0.121, 0.3819, 0.4561], ["O", 0.2494, 0.7103, 0.3856], ["B", 0.6118, 0.2033, 0.9589], ["O", 0.7672, 0.2526, 0.4794], ["B", 0.5696, 0.8286, 0.6426], ["B", 0.4309, 0.9714, 0.6601], ["O", 0.9111, 0.4548, 0.0312], ["B", 0.4974, 0.3522, 0.6791], ["O", 0.698, 0.1546, 0.0129], ["B", 0.9247, 0.2729, 0.7836], ["O", 0.4054, 0.952, 0.5517], ["O", 0.2171, 0.3508, 0.9393], ["O", 0.6854, 0.0884, 0.5526], ["O", 0.509, 0.9069, 0.71], ["B", 0.1603, 0.3424, 0.3599], ["O", 0.585, 0.6186, 0.3857], ["O", 0.5505, 0.7222, 0.6766], ["Ca", 0.0304, 0.4585, 0.1766], ["O", 0.3038, 0.9726, 0.0462], ["O", 0.7571, 0.817, 0.1672], ["O", 0.5479, 0.8942, 0.9995], ["O", 0.8046, 0.7886, 0.3515], ["Ca", 0.1453, 0.9606, 0.1528], ["O", 0.1889, 0.1298, 0.0847], ["O", 0.8646, 0.637, 0.972], ["O", 0.3896, 0.6878, 0.1147], ["B", 0.3094, 0.1404, 0.6845], ["O", 0.4306, 0.3576, 0.5877], ["O", 0.9834, 0.2691, 0.6911], ["B", 0.7752, 0.8641, 0.2662], ["O", 0.3776, 0.1296, 0.2414], ["Ca", 0.4392, 0.0107, 0.909], ["O", 0.9562, 0.9393, 0.1228], ["O", 0.5549, 0.149, 0.8773], ["Ca", 0.4362, 0.8701, 0.1531], ["O", 0.4822, 0.4123, 0.7718], ["Ca", 0.4048, 0.2929, 0.8925], ["Ca", 0.1427, 0.176, 0.8891], ["O", 0.1213, 0.7544, 0.0629], ["O", 0.143, 0.8254, 0.8815], ["O", 0.9557, 0.6849, 0.4114], ["O", 0.1733, 0.4994, 0.0568]]}, "structure_after_r2scan": {"lattice_angstrom": [[11.884, 0.399, -0.037], [0.399, 12.456, -0.378], [-0.037, -0.378, 12.07]], "sites_fractional": [["B", 0.1907, 0.7632, 0.9559], ["Ca", 0.103, 0.844, 0.663], ["Ca", 0.0575, 0.4175, 0.8515], ["O", 0.7777, 0.2964, 0.8018], ["O", 0.5598, 0.7754, 0.3197], ["O", 0.9911, 0.1847, 0.3528], ["B", 0.1127, 0.9341, 0.8711], ["O", 0.7788, 0.0112, 0.7916], ["O", 0.7045, 0.5124, 0.9612], ["O", 0.6434, 0.8594, 0.5816], ["Ca", 0.6929, 0.9878, 0.0917], ["Ca", 0.5226, 0.4839, 0.055], ["O", 0.5668, 0.4145, 0.3718], ["O", 0.6328, 0.501, 0.2097], ["B", 0.0889, 0.5845, 0.7203], ["Ca", 0.6725, 0.1556, 0.7409], ["B", 0.9939, 0.6326, 0.2986], ["O", 0.237, 0.2209, 0.7698], ["Ca", 0.3148, 0.0994, 0.4109], ["O", 0.8903, 0.0903, 0.5445], ["Ca", 0.2423, 0.344, 0.619], ["Ca", 0.5999, 0.9554, 0.4198], ["O", 0.3652, 0.0687, 0.7278], ["B", 0.5381, 0.6963, 0.3836], ["O", 0.4751, 0.6066, 0.9163], ["O", 0.4494, 0.6966, 0.4595], ["O", 0.8619, 0.9303, 0.952], ["O", 0.34, 0.137, 0.9805], ["Ca", 0.9298, 0.7544, 0.086], ["O", 0.2774, 0.8378, 0.2239], ["O", 0.546, 0.0008, 0.2172], ["B", 0.9553, 0.9541, 0.0175], ["O", 0.0504, 0.5912, 0.8273], ["Ca", 0.6296, 0.7117, 0.9182], ["O", 0.578, 0.2932, 0.6575], ["Ca", 0.2732, 0.2562, 0.1572], ["O", 0.9192, 0.8692, 0.7651], ["O", 0.1293, 0.9967, 0.7895], ["O", 0.0582, 0.6686, 0.6528], ["O", 0.3019, 0.5847, 0.4919], ["O", 0.1838, 0.2215, 0.348], ["B", 0.2924, 0.8238, 0.3305], ["Ca", 0.4808, 0.5126, 0.5214], ["O", 0.0534, 0.9787, 0.9661], ["Ca", 0.7213, 0.6593, 0.2417], ["Ca", 0.1163, 0.5638, 0.4922], ["B", 0.395, 0.6598, 0.982], ["B", 0.3319, 0.9006, 0.5175], ["O", 0.5071, 0.1107, 0.3817], ["B", 0.8116, 0.5486, 0.9765], ["B", 0.2842, 0.0683, 0.0399], ["Ca", 0.9447, 0.0159, 0.3757], ["O", 0.1327, 0.04, 0.3268], ["O", 0.7714, 0.9687, 0.3177], ["Ca", 0.9549, 0.2699, 0.5272], ["Ca", 0.5872, 0.2558, 0.4617], ["O", 0.3304, 0.904, 0.4013], ["O", 0.7275, 0.6589, 0.7528], ["B", 0.2427, 0.4244, 0.0278], ["O", 0.3544, 0.3953, 0.0505], ["O", 0.2947, 0.7094, 0.9402], ["B", 0.3371, 0.6697, 0.4455], ["B", 0.854, 0.9405, 0.8324], ["O", 0.5844, 0.3214, 0.9587], ["O", 0.5936, 0.5526, 0.6593], ["O", 0.9532, 0.2604, 0.8919], ["B", 0.9099, 0.775, 0.4262], ["B", 0.4825, 0.0847, 0.2693], ["O", 0.1007, 0.5967, 0.2818], ["B", 0.6296, 0.6479, 0.697], ["B", 0.784, 0.1399, 0.5258], ["O", 0.14, 0.4904, 0.6753], ["O", 0.9148, 0.6261, 0.2164], ["O", 0.1341, 0.3728, 0.2534], ["Ca", 0.6216, 0.4293, 0.7923], ["Ca", 0.2383, 0.6595, 0.1677], ["O", 0.9485, 0.8547, 0.4918], ["Ca", 0.7865, 0.3238, 0.9925], ["O", 0.2664, 0.85, 0.5785], ["B", 0.6011, 0.4946, 0.316], ["B", 0.0985, 0.147, 0.3381], ["O", 0.2527, 0.1536, 0.5829], ["Ca", 0.8109, 0.9396, 0.6126], ["Ca", 0.9009, 0.693, 0.789], ["O", 0.1071, 0.3771, 0.4557], ["O", 0.273, 0.7237, 0.3676], ["B", 0.6078, 0.2092, 0.9649], ["O", 0.7745, 0.2403, 0.4885], ["B", 0.5734, 0.8403, 0.6621], ["B", 0.426, 0.9908, 0.6665], ["O", 0.9007, 0.4764, 0.999], ["B", 0.4682, 0.3333, 0.6505], ["O", 0.6897, 0.1709, 0.0341], ["B", 0.8949, 0.2885, 0.796], ["O", 0.4139, 0.9722, 0.5535], ["O", 0.1754, 0.3427, 0.9866], ["O", 0.6907, 0.0844, 0.5521], ["O", 0.5058, 0.9284, 0.7194], ["B", 0.1362, 0.332, 0.3533], ["O", 0.607, 0.5994, 0.383], ["O", 0.5554, 0.7432, 0.7031], ["Ca", 0.0381, 0.4737, 0.1371], ["O", 0.317, 0.9606, 0.0392], ["O", 0.7637, 0.8228, 0.1773], ["O", 0.574, 0.8746, 0.9961], ["O", 0.8122, 0.7861, 0.3613], ["Ca", 0.1514, 0.9521, 0.1476], ["O", 0.184, 0.1118, 0.0878], ["O", 0.8244, 0.6587, 0.9698], ["O", 0.4161, 0.6677, 0.0954], ["B", 0.2774, 0.146, 0.6907], ["O", 0.42, 0.3409, 0.5455], ["O", 0.9547, 0.3227, 0.7103], ["B", 0.7822, 0.8653, 0.2812], ["O", 0.3861, 0.1324, 0.2306], ["Ca", 0.4582, 0.993, 0.9069], ["O", 0.9534, 0.9434, 0.127], ["O", 0.5529, 0.1451, 0.8869], ["Ca", 0.454, 0.8578, 0.1395], ["O", 0.4111, 0.3747, 0.7419], ["Ca", 0.3905, 0.2752, 0.8906], ["Ca", 0.124, 0.1644, 0.9077], ["O", 0.1252, 0.7644, 0.048], ["O", 0.1544, 0.8266, 0.8666], ["O", 0.9677, 0.6741, 0.4094], ["O", 0.1914, 0.5228, 0.0539]]}, "run_times": ["r²SCAN and HSE06 on the channel's crystal in our DFT code (8 atoms): 8 s on 16 vCPUs (Intel Xeon).", "melt, quench and vibrations of the glass with PET-MAD, 6 runs (126 atoms): 2,785 to 2,914 s each on 4 vCPUs (AMD EPYC).", "r²SCAN relaxation of the glass in our DFT code, 6 runs (126 atoms): 351 to 1,269 s each on 16 vCPUs (AMD EPYC).", "levels of the glass in our DFT code, once with HSE06 and twice with dielectric-dependent PBE0, 6 runs (126 atoms): 346 to 601 s each on 16 vCPUs (AMD EPYC, Intel Xeon).", "melt and quench of the insulator on the channel with PET-MAD, 10 runs (297 atoms): 1,559 to 2,600 s each on 16 vCPUs (AMD EPYC).", "r²SCAN relaxation of the stack in our DFT code, 10 runs (393 atoms): 287 to 951 s each on 16 vCPUs (AMD EPYC, Intel Xeon)."]}